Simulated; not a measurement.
{"formula": "La2Fe3Co", "space_group": "R-3m", "property": "relaxed structure and formation energy", "method": {"name": "r²SCAN", "program": "dft", "known_error": "On magnetic metals in our tests, it missed measured formation enthalpies by 0.08 eV per atom and volumes by 2% on average. Its competing phases and elements may have used any of our builds. Put on one zero, their energies agreed within 0.13 meV per atom in nine of ten, but about one magnetic run in fifty ended in another state."}, "notes": ["A learned potential took the relaxation's first steps, and DFT finished it. No distortion of lower symmetry was looked for, except any that an order of spins or orbitals brings, so the crystal may be unstable against one.", "The hull is built from a list of measured and predicted phases of these elements, in the same method. Most of those were relaxed by a learned potential and then loosely by DFT, which in a few left the potential's cell as it was.", "In our tests the cohesive energies of 22 transition metals missed by 0.4 eV per atom on average, and a compound carries its elements' errors in proportion.", "The states at the Fermi level are averaged over about 0.1 eV.", "Our list of phases has no other structure of this formula, so none was compared.", "r²SCAN puts the magnetic metals Cr, Fe and Co too low in energy beside many of their compounds, so one that has been made can seem unstable, most of all where that element is among its competing phases. In our tests, the formation energies of CoSb, Co₂P, Zr₂Co, HfCo₂, FeGe, FeSi and Cr₃Si lay about 0.1 to 0.2 eV per atom above measured ones, but those of Pt's alloys with Cr or Fe (CrPt₃, FePt, FePt₃ and Fe₃Pt) lay about as far below.", "r²SCAN can give a metal moments that are too large, or that the real one lacks, and can choose the wrong order."], "structure": {"cell": {"a": 5.301, "c": 13.108}, "sites": [["La", "6c", 0, 0, 0.3739], ["Co", "3a", 0, 0, 0], ["Fe", "9d", 0.5, 0, 0.5]], "relaxed_in": "r²SCAN", "before_relaxation": {"source": "a guess, made by putting other elements into a known structure and scaling its cell", "space_group": "R-3m", "cell": {"a": 5.26, "c": 12.782}, "sites": [["La", "6c", 0, 0, 0.3756], ["Co", "3a", 0, 0, 0], ["Fe", "9d", 0.5, 0, 0.5]]}}, "values": {"formation_energy_eV_per_atom": 0.184, "energy_above_hull_meV_per_atom": 271, "cohesive_energy_eV_per_atom": 4.25, "band_gap_eV": 0.0, "states_at_fermi_level_per_eV_per_atom": 0.86, "unenhanced_sommerfeld_coefficient_mJ_per_K2_per_mol_of_atoms": 2.04, "density_g_per_cm3": 7.87, "volume_Å3_per_atom": 17.72, "magnetic_order": "ferromagnetic", "kind_of_order_is_decided_in_this_method": true, "net_moment_μB_per_formula_unit": 7.24, "dimensions_of_bonding": 3, "is_polar": false, "nearest_neighbours_Å": {"Fe–Fe": 2.65, "Fe–Co": 2.67, "La–Co": 3.11}, "neighbours": {"La": "3 Co at 3.11 Å, 9 Fe at 3.12 Å and 4 La (3 at 3.24 and 1 at 3.30 Å)", "Co": "6 Fe at 2.67 Å and 6 La at 3.11 Å [icosahedron]", "Fe": "4 Fe at 2.65 Å, 2 Co at 2.67 Å and 6 La at 3.12 Å [icosahedron]"}, "lowest_mixture_of_other_formulas": [{"formula": "Fe5Co2", "space_group": "R-3m", "share_of_atoms": 0.389, "formation_energy_eV_per_atom": -0.146, "structure_is_from": "Alexandria"}, {"formula": "La", "share_of_atoms": 0.333}, {"formula": "Fe4Co", "space_group": "I4/mmm", "share_of_atoms": 0.278, "formation_energy_eV_per_atom": -0.109, "structure_is_from": "Alexandria"}], "energy_above_that_mixture_meV_per_atom": 271}, "notes_on_the_results": {"notes": ["The formation energy is relative to double hcp La, ferromagnetic bcc Fe and ferromagnetic fcc Co (lower in r²SCAN than its usual form)."]}, "run_times": {"relaxation_and_ground_state": ["The learned potential PET-OMat, first guess at the structure, which DFT may not use (6 atoms): 13 s on 4 vCPUs (AMD EPYC).", "r²SCAN single point, 2 runs (6 atoms, spin-polarised): 16 s (108 k-points) and 24 s (432 k-points, light settings) on 4 vCPUs (AMD EPYC).", "r²SCAN relaxation, 5 runs (spin-polarised): from 10 s (6 atoms, 7×7×7 k-mesh, 5 steps) to 83 s (12 atoms, 192 k-points, 12 steps) on 16 vCPUs (AMD EPYC), summing to 3.9 min.", "r²SCAN single point, 9 runs: from 8 s (6 atoms, 432 k-points, light settings) to 41 s (12 atoms, 50 k-points, spin-polarised) on 4 vCPUs (AMD EPYC), summing to 3.7 min.", "r²SCAN single point, 6 runs (12 atoms, spin-polarised): from 16 s (216 k-points, light settings) to 38 s (480 k-points) on 16 vCPUs (AMD EPYC), summing to 2.6 min.", "r²SCAN single point with band energies (6 atoms, 1,024 k-points, bands at 209 k-points, spin-polarised): 15 s on 16 vCPUs (AMD EPYC).", "Together these used 2.1 vCPU-hours."]}}